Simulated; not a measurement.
{"property": "core-level binding energies and their shifts (XPS)", "surface": "bare GaN(10-10)", "species": "AlMe2(OiPr) (isopropoxodimethylaluminium), after a reaction on the surface. It is split into C4H10AlO (bonded to the surface's Ga and N) and CH3 (bonded to the surface's Ga). Within the adsorbate 1 Al–C bond opened.", "structure_from": "r²SCAN+rVV10 in our DFT code relaxed it, after a search with a learned potential. That search was for the whole adsorbate and met this product on the way, so other products may lie lower, and the barrier to it wasn't calculated. In that functional it lies at -4.11 eV from the clean slab and the free adsorbate.", "series": ["Core levels of the products of the adsorption of compounds of Al on bare GaN(10-10), changing the ligands", "Core levels of the products of the adsorption of AlMe2(OiPr) on the bare nonpolar faces of hexagonal semiconductors, changing the compound"], "slab": "The slab was cut from the bulk crystal, with 4 bilayers and a bare, relaxed back. The lowest 2 are held. Here its cell has 48 Ga, 48 N, Al, 5 C, 13 H and O in all, on 0.99 nm², which makes 1.01 of the added species per nm².", "definition": "A binding energy is the energy that takes one electron out of that atom's core shell, with the other electrons relaxed and the nuclei held, as in the main line of an X-ray photoelectron spectrum (XPS). It counts from the clean face's vacuum level, with the substrate's own lines held where they are on the clean face, as spectra are aligned in practice. A measured spectrum counts from the sample's Fermi level, and so lies several eV lower, so it's the distances between the lines here, the substrate's included, that compare with one. A shift is this line less the other, so that a positive one is a higher binding energy. Its initial-state part is the change in the depth of the shell's Kohn–Sham level without a hole, and its final-state part is the rest, which is negative where the hole is better screened. Satellites, multiplets and vibrations are left out.", "method": "Plane-wave PAW DFT in VASP 6.6.1, in r²SCAN, HSE06 and PBEsol, all on that one structure, with a cutoff of 450 eV, real-space projectors, Gaussian smearing of 0.05 eV, the Γ point, and the Coulomb kernel cut off across the vacuum. The PAW files are Ga_d, N_GW, Al_GW, C, H and O. Each energy is the difference of two self-consistent total energies, with and without the hole (ΔSCF). The hole is spherical and has no spin, and the rest of the core is frozen. The runs have no spin. The electron leaves the slab. Our own classical correction turns the thin slab, with a hole in every cell, into a thick solid with one hole. It treats the hole as a charge in a layered dielectric (after Komsa and Pasquarello, Phys. Rev. Lett. 110, 095505, 2013), whose permittivity is the slab's own answer to a field in r²SCAN. With a hole the bands' fillings are held, with few or no empty bands, so VASP's warnings of too few bands and of their order are expected. The energy is minimised until a step gains under 3 meV, or for at most 16 steps (twice, if those still gain over 30), in PBEsol from the ground state's orbitals, and then in each other functional from the last one's. That aims at the state which grows out of the ground state, though where the hole pulls an empty level down, electrons can drift into it. Charges are Bader's, from critic2, and count the hole's own. They're only a rough guide to a shift, since a hole makes its atom's basin swell, and the border between two atoms of one element moves easily. So a species' gain of Bader electrons overstates what the hole draws from the slab, most of all where its atom is bonded to the surface. A bond here is a distance within about 0.4 Å of the sum of two covalent radii. For H that is 0.3 Å, so a line's fragment may be named without an H that bridges to the surface.", "scale": "The calculation gives only differences, so each functional is made to match one measured line of each element, which no shift depends on: Al 2p3/2 at 72.7 eV from the Fermi level in aluminium (as given by Preobrajenski et al., 2021), with HSE06 made to match r²SCAN on AlCl3 gas instead; O 1s at 539.9 eV in H2O gas (as given by Ozaki et al., 2016); C 1s at 290.84 eV in CH4 gas (as given by Wang and Chong, 2025); Ga 2p3/2 at 1116.4 eV from the Fermi level in gallium (as given by the X-Ray Data Booklet), with HSE06 made to match r²SCAN on GaMe3 gas instead; N 1s at 405.52 eV in NH3 gas (as given by Jana and Herbert, 2023). ", "known_errors": "Our lab check was on OH, water and small molecules on oxides, half of them on TiO₂. r²SCAN missed 14 measured shifts between two lines of one element in one sample by 0.30 eV on average, or 11% of their mean size (HSE06 by 0.31 eV and PBEsol by 0.29 eV), and by 1.1 at most, and had the right sign in 14 of the 14 of 0.2 eV or more. It missed 4 distances between lines of unlike elements by 0.34 eV on average, or 0.16% (HSE06 by 0.26 eV and PBEsol by 0.53 eV), and by 0.5 at most. That met our own marks. It had no case like this one, with such a species on this sort of substrate, so these values' errors may be larger. The scale of Al and Ga is set in a metallic crystal, and carries over to other materials less well. On such scales r²SCAN's binding energies of gases were off from measurements by -0.1 to +0.1 eV for Sn, -1.2 to -0.3 eV for Ti, -1.1 to -0.3 eV for Cr, +0.3 to +0.4 eV for Fe and +0.2 to +0.9 eV for Co (at most 0.3%), and no other element was tested. A distance between such a line and another element's has that error too, and shifts between like compounds should be surer. On the molecules by which we chose the PAW files, r²SCAN's shifts differed on average from those of all-electron PySCF, whose whole core relaxes, by 0.15 eV for Al (6%; 6 molecules; 0.09 eV in the final-state part alone), 0.03 eV for O (2%; 8 molecules; 0.05 eV in the final-state part alone), 0.05 eV for C (1%; 10 molecules; 0.03 eV in the final-state part alone), 0.04 eV for Ga (2%; 4 molecules; 0.29 eV in the final-state part alone) and 0.04 eV for N (1%; 8 molecules; 0.02 eV in the final-state part alone). In tests on a few insulators and semiconductors, a line moved by 0.03 eV on average and 0.16 at most with the holes twice as far apart, at the same coverage (21 holes, in PBEsol); by 0.03 eV on average and 0.10 at most with a thicker slab (9 holes, in PBEsol); by 0.01 eV on average and 0.08 at most with a finer k-mesh (15 holes, in PBEsol); by 0.03 eV on average and 0.13 at most with a cutoff of 600 eV and exact projectors (9 holes, in r²SCAN). Between our thin slabs of one compound, the distance of the substrate's own lines from each other varies by up to about 0.4 eV (0.7 in SrTiO₃). No shift of a surface species from a free molecule was checked against measurements, and such a one also has the error of the face's vacuum level. The lines are for this coverage, and include the field of the species in the other cells. In three PBEsol tests outside metals, a quarter of the coverage moved a line by 0.14 to 0.37 eV, or 14 to 27% of the species' change to the vacuum level. A line also depends on its structure: bonds 0.02 Å shorter moved one molecule's Hf 4f by 0.22 eV.", "substrate": {"about": "Its own lines are of a hole on one atom near the clean slab's middle, which is only 5 Å under its outermost atoms, moved by their initial-state shifts to the mean of that element's atoms there.", "binding_energy_eV": {"Ga 2p3/2": {"r²SCAN": 1121.56, "HSE06": 1121.52, "PBEsol": 1121.49}, "N 1s": {"r²SCAN": 401.79, "HSE06": 401.79, "PBEsol": 402.08}}, "electronic_permittivity_in_the_slab's_middle_in_r²SCAN": 6.0, "change_of_the_vacuum_level_from_the_clean_face's_in_r²SCAN_eV": -0.57}, "lines": [{"line": "Al 2p3/2", "atom": "Al1", "which_is": "Al in C4H10AlO, bonded to O and C, and to 2 N and Ga of the surface", "atoms_like_it_with_itself": 1, "bond_lengths_ang": {"O": [1.86], "C": [1.95], "surface N": [1.89, 2.13], "surface Ga": [2.53]}, "height_over_the_clean_face's_outermost_heavy_atom_ang": 1.4, "binding_energy_eV": {"r²SCAN": 78.92, "HSE06": 78.83, "PBEsol": 78.81}, "shifts": [{"from": "free AlMe2(OiPr)'s Al bonded to O and 2 C", "eV": {"r²SCAN": -0.52, "HSE06": -0.6, "PBEsol": -0.57}, "initial-state_part_in_r²SCAN_eV": 1.23, "final-state_part_in_r²SCAN_eV": -1.75}], "in_r²SCAN": {"bader_charge_without_and_with_the_hole_e": [2.37, 2.51], "species'_gain_of_bader_electrons_with_the_hole": 0.45, "correction_for_the_hole's_images_already_included_eV": 3.45}}, {"line": "O 1s", "atom": "O2", "which_is": "O in C4H10AlO, bonded to C and Al, and to Ga of the surface", "atoms_like_it_with_itself": 1, "bond_lengths_ang": {"C": [1.46], "Al": [1.86], "surface Ga": [2.02]}, "height_over_the_clean_face's_outermost_heavy_atom_ang": 1.6, "binding_energy_eV": {"r²SCAN": 536.99, "HSE06": 536.92, "PBEsol": 537.09}, "shifts": [{"from": "free AlMe2(OiPr)'s O bonded to C and Al", "eV": {"r²SCAN": 0.19, "HSE06": 0.17, "PBEsol": 0.17}, "initial-state_part_in_r²SCAN_eV": 1.95, "final-state_part_in_r²SCAN_eV": -1.76}], "in_r²SCAN": {"bader_charge_without_and_with_the_hole_e": [-1.34, -0.8], "species'_gain_of_bader_electrons_with_the_hole": 0.21, "correction_for_the_hole's_images_already_included_eV": 3.53}}, {"line": "C 1s", "atom": "C3", "which_is": "C in CH3, bonded to 3 H, and to Ga of the surface", "atoms_like_it_with_itself": 1, "bond_lengths_ang": {"H": [1.09, 1.09, 1.09], "surface Ga": [1.97]}, "height_over_the_clean_face's_outermost_heavy_atom_ang": 2.0, "binding_energy_eV": {"r²SCAN": 288.28, "HSE06": 288.23, "PBEsol": 288.39}, "shifts": [{"from": "free AlMe2(OiPr)'s C bonded to 3 H and Al", "eV": {"r²SCAN": -1.3, "HSE06": -1.39, "PBEsol": -1.29}, "initial-state_part_in_r²SCAN_eV": 0.45, "final-state_part_in_r²SCAN_eV": -1.75}], "in_r²SCAN": {"bader_charge_without_and_with_the_hole_e": [-0.42, -1.21], "species'_gain_of_bader_electrons_with_the_hole": 0.37, "correction_for_the_hole's_images_already_included_eV": 3.51}}, {"line": "C 1s", "atom": "C4", "which_is": "C in C4H10AlO, bonded to H, O and 2 C", "atoms_like_it_with_itself": 1, "bond_lengths_ang": {"H": [1.09], "O": [1.46], "C": [1.51, 1.52]}, "height_over_the_clean_face's_outermost_heavy_atom_ang": 2.9, "binding_energy_eV": {"r²SCAN": 291.63, "HSE06": 291.65, "PBEsol": 291.64}, "shifts": [{"from": "free AlMe2(OiPr)'s C bonded to H, O and 2 C", "eV": {"r²SCAN": -0.26, "HSE06": -0.29, "PBEsol": -0.3}, "initial-state_part_in_r²SCAN_eV": 1.03, "final-state_part_in_r²SCAN_eV": -1.29}], "in_r²SCAN": {"bader_charge_without_and_with_the_hole_e": [0.49, -0.59], "species'_gain_of_bader_electrons_with_the_hole": 0.17, "correction_for_the_hole's_images_already_included_eV": 3.72}}, {"line": "C 1s", "atom": "C5", "which_is": "C in C4H10AlO, bonded to 3 H and Al", "atoms_like_it_with_itself": 1, "bond_lengths_ang": {"H": [1.09, 1.09, 1.1], "Al": [1.95]}, "height_over_the_clean_face's_outermost_heavy_atom_ang": 3.1, "binding_energy_eV": {"r²SCAN": 288.77, "HSE06": 288.77, "PBEsol": 288.88}, "shifts": [{"from": "free AlMe2(OiPr)'s C bonded to 3 H and Al", "eV": {"r²SCAN": -0.81, "HSE06": -0.85, "PBEsol": -0.8}, "initial-state_part_in_r²SCAN_eV": 0.5, "final-state_part_in_r²SCAN_eV": -1.31}], "in_r²SCAN": {"bader_charge_without_and_with_the_hole_e": [-0.66, -1.37], "species'_gain_of_bader_electrons_with_the_hole": 0.19, "correction_for_the_hole's_images_already_included_eV": 3.79}}, {"line": "C 1s", "atom": "C6", "which_is": "C in C4H10AlO, bonded to 3 H and C", "atoms_like_it_with_itself": 2, "bond_lengths_ang": {"H": [1.09, 1.09, 1.09], "C": [1.51]}, "height_over_the_clean_face's_outermost_heavy_atom_ang": 3.1, "binding_energy_eV": {"r²SCAN": 289.72, "HSE06": 289.69, "PBEsol": 289.72}, "shifts": [{"from": "free AlMe2(OiPr)'s C bonded to 3 H and C", "eV": {"r²SCAN": -0.57, "HSE06": -0.61, "PBEsol": -0.6}, "initial-state_part_in_r²SCAN_eV": 0.67, "final-state_part_in_r²SCAN_eV": -1.24}], "in_r²SCAN": {"bader_charge_without_and_with_the_hole_e": [0.05, -1.11], "species'_gain_of_bader_electrons_with_the_hole": 0.15, "range_of_the_like_atoms'_initial-state_shifts_from_this_one_eV": [0.0, 0.3], "correction_for_the_hole's_images_already_included_eV": 3.79}}, {"line": "Ga 2p3/2", "atom": "Ga7", "which_is": "surface Ga bonded to 4 N, and to Al of the species", "atoms_like_it_with_itself": 1, "bond_lengths_ang": {"N": [1.87, 1.93, 1.95, 1.98], "species Al": [2.53]}, "height_over_the_clean_face's_outermost_heavy_atom_ang": -1.1, "binding_energy_eV": {"r²SCAN": 1121.75, "HSE06": 1121.71, "PBEsol": 1121.66}, "shifts": [{"from": "the substrate's own line", "eV": {"r²SCAN": 0.19, "HSE06": 0.2, "PBEsol": 0.17}, "initial-state_part_in_r²SCAN_eV": 0.24, "final-state_part_in_r²SCAN_eV": -0.05}], "in_r²SCAN": {"bader_charge_without_and_with_the_hole_e": [1.55, 1.86], "correction_for_the_hole's_images_already_included_eV": 3.17}}, {"line": "N 1s", "atom": "N8", "which_is": "surface N bonded to 3 Ga, and to Al of the species", "atoms_like_it_with_itself": 1, "bond_lengths_ang": {"Ga": [1.95, 1.95, 1.98], "species Al": [1.89]}, "height_over_the_clean_face's_outermost_heavy_atom_ang": 0.0, "binding_energy_eV": {"r²SCAN": 401.52, "HSE06": 401.52, "PBEsol": 401.79}, "shifts": [{"from": "the substrate's own line", "eV": {"r²SCAN": -0.27, "HSE06": -0.27, "PBEsol": -0.29}, "initial-state_part_in_r²SCAN_eV": -0.5, "final-state_part_in_r²SCAN_eV": 0.23}], "in_r²SCAN": {"bader_charge_without_and_with_the_hole_e": [-1.81, -1.45], "correction_for_the_hole's_images_already_included_eV": 3.25}}, {"line": "N 1s", "atom": "N9", "which_is": "surface N bonded to 3 Ga, and to Al of the species", "atoms_like_it_with_itself": 1, "bond_lengths_ang": {"Ga": [1.89, 1.98, 2.01], "species Al": [2.13]}, "height_over_the_clean_face's_outermost_heavy_atom_ang": 0.1, "binding_energy_eV": {"r²SCAN": 401.97, "HSE06": 402.0, "PBEsol": 402.21}, "shifts": [{"from": "the substrate's own line", "eV": {"r²SCAN": 0.18, "HSE06": 0.21, "PBEsol": 0.13}, "initial-state_part_in_r²SCAN_eV": 0.21, "final-state_part_in_r²SCAN_eV": -0.03}], "in_r²SCAN": {"bader_charge_without_and_with_the_hole_e": [-1.7, -1.4], "correction_for_the_hole's_images_already_included_eV": 3.22}}, {"line": "Ga 2p3/2", "atom": "Ga10", "which_is": "surface Ga bonded to 3 N, and to C of the species", "atoms_like_it_with_itself": 1, "bond_lengths_ang": {"N": [1.97, 1.98, 1.99], "species C": [1.97]}, "height_over_the_clean_face's_outermost_heavy_atom_ang": 0.1, "binding_energy_eV": {"r²SCAN": 1121.51, "HSE06": 1121.46, "PBEsol": 1121.44}, "shifts": [{"from": "the substrate's own line", "eV": {"r²SCAN": -0.05, "HSE06": -0.05, "PBEsol": -0.05}, "initial-state_part_in_r²SCAN_eV": -0.17, "final-state_part_in_r²SCAN_eV": 0.12}], "in_r²SCAN": {"bader_charge_without_and_with_the_hole_e": [1.5, 1.8], "correction_for_the_hole's_images_already_included_eV": 3.27}}, {"line": "Ga 2p3/2", "atom": "Ga11", "which_is": "surface Ga bonded to 3 N, and to O of the species", "atoms_like_it_with_itself": 1, "bond_lengths_ang": {"N": [1.84, 1.95, 1.95], "species O": [2.02]}, "height_over_the_clean_face's_outermost_heavy_atom_ang": -0.1, "binding_energy_eV": {"r²SCAN": 1121.87, "HSE06": 1121.86, "PBEsol": 1121.77}, "shifts": [{"from": "the substrate's own line", "eV": {"r²SCAN": 0.31, "HSE06": 0.34, "PBEsol": 0.28}, "initial-state_part_in_r²SCAN_eV": 0.1, "final-state_part_in_r²SCAN_eV": 0.21}], "in_r²SCAN": {"bader_charge_without_and_with_the_hole_e": [1.65, 1.97], "correction_for_the_hole's_images_already_included_eV": 3.24}}], "agreement_of_the_functionals": {"shifts_whose_sign_they_agree_on": 10, "shifts_whose_sign_they_disagree_on": 0, "other_shifts_within_0.1_eV_of_zero_in_one_or_more": 1, "their_mean_span": "0.05 eV, or 11% of the shifts' mean size"}, "clean_face's_top_atoms'_binding_energies_in_r²SCAN_eV": ["N bonded to 3 Ga, 0.0 Å deep: 400.98", "Ga bonded to 3 N, 0.3 Å deep: 1122.21", "Ga bonded to 4 N, 0.8 Å deep: 1121.22", "N bonded to 4 Ga, 0.9 Å deep: 402.21"], "structure": {"about": "In Å, with z along the outward normal. The atoms with lines are numbered, and the rest of the species and the slab's nearest atoms follow.", "cell_ang": [[10.845, 0.0, 0.0], [-4.937, 9.095, 0.0], [0.0, 0.0, 24.0]], "atoms": ["Al1 0.00 0.00 0.00", "O2 -0.34 1.82 0.19", "C3 2.85 -2.05 0.62", "C4 -0.36 2.47 1.49", "C5 -0.04 -0.84 1.76", "C6 -1.72 3.08 1.73", "Ga7 -0.24 -0.03 -2.52", "N8 1.32 0.09 -1.36", "N9 -1.23 -1.20 -1.27", "Ga10 2.39 -1.57 -1.24", "Ga11 -0.20 3.00 -1.44", "H 2.18 -2.79 1.04", "H 2.84 -1.17 1.26", "H 3.85 -2.49 0.62", "H 0.04 -1.93 1.68", "H -1.01 -0.63 2.23", "H 0.73 -0.50 2.45", "C 0.77 3.49 1.55", "H -1.75 3.56 2.71", "H -2.50 2.32 1.69", "H -1.93 3.84 0.96", "H -0.17 1.69 2.23", "H 1.73 3.02 1.31", "H 0.58 4.31 0.85", "H 0.84 3.92 2.55", "N -1.01 4.66 -1.40", "N 0.07 -0.64 -4.25", "Ga -0.46 -2.89 -1.63", "N -1.20 1.64 -2.40", "Ga 2.50 1.43 -2.14", "N 1.58 3.14 -2.22", "N 4.06 -1.37 -2.27", "N 1.30 -2.86 -2.28", "Ga -3.02 -1.53 -2.12", "Ga 1.16 0.73 -5.05", "Ga -1.68 -0.80 -5.05", "Ga -2.70 4.51 -2.19", "Ga 0.06 6.00 -2.16", "Ga -2.95 1.63 -1.69", "N -3.81 3.20 -1.39", "Ga 1.02 -2.34 -4.16", "Ga -1.51 2.29 -4.21", "Ga 1.27 3.75 -4.11", "N -4.12 -2.86 -1.35", "Ga 5.07 0.08 -1.65", "N 2.81 0.91 -4.07", "N -3.97 0.14 -2.26", "Ga -3.31 -4.46 -1.62", "Ga 3.74 -0.80 -4.12"]}, "run_times": ["the ground state of a slab in VASP, in PBEsol and then r²SCAN and then HSE06, with its answer to a field (116 atoms): 1,590 s on 16 vCPUs (Intel Xeon).", "a core hole of a slab in VASP, in PBEsol and then r²SCAN and then HSE06, 11 runs (116 atoms): 832 to 1,774 s each on 16 vCPUs (AMD EPYC, Intel Xeon)."]}